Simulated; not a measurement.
{"formula": "Mg2(BO3)F", "space_group": "Pnma", "property": "point defect", "of": {"defect": "interstitial F"}, "method": {"name": "HSE06 supercell at one k-point, with the atoms held where r²SCAN left them after a search in PBEsol, and corrected for its size", "program": "VASP 6.6.1, with our DFT code for the band gap and the permittivities, and pydefect 0.10.1 for the correction", "known_error": "This sort of defect wasn't checked systematically, but donors' levels deeper than 0.1 eV were 0.3 eV from measured ones on average, and anion vacancies' 0.5 eV; it binds localised holes less deeply than our study in r²SCAN, by up to 2 eV in the widest gaps."}, "notes": ["Charges from +1 to −1 were calculated, in a supercell of 112 atoms whose images lie 11.2 Å apart. There, at one mean-value k-point, away from Γ, VASP relaxed nine defect structures with PBEsol, and then, with r²SCAN, the best at each charge that the defect held. A relaxation stops, often at its first step in the second functional, once it is predicted to gain under 4 meV more in the first or 8 meV in the second, and that gain is counted. One that runs out of steps may have up to 50 meV left. The size correction (after Kumagai and Oba) uses a static permittivity of 5.9 to 9.1 by axis.", "Each charge's spin was chosen at a k-point that splits degenerate levels, and in PBEsol unless another came close there, so a higher one may be the true one. Only its likeliest places were calculated, so a lower one may have been missed. Only the nearest neighbours are listed, so longer bonds may be left out.", "The remaining notes are on the crystal's structure and ground state.", "The gap in r²SCAN is typically 20 to 30% too narrow, by our tests."], "caution": "Some of these results are doubtful; see the notes after them.", "structure": {"cell": {"a": 9.328, "b": 3.091, "c": 9.41}, "sites": [["Mg", "4c", 0.1017, 0.25, 0.1813], ["Mg", "4c", 0.1345, 0.25, 0.57], ["B", "4c", 0.173, 0.25, 0.87], ["O", "4c", 0.0285, 0.25, 0.8571], ["O", "4c", 0.2387, 0.25, 0.0025], ["O", "4c", 0.2569, 0.25, 0.7483], ["F", "4c", 0.0081, 0.25, 0.39]], "relaxed_in": "r²SCAN", "starting_structure": "a measured one from the Crystallography Open Database"}, "values": {"host_band_gap_eV": 6.54, "stable_charges": [1, 0, -1], "further_charges_may_be_stable": true, "transition_levels": [{"charges": "+1/0", "above_valence_band_eV": 0.15, "below_conduction_band_eV": 6.39}, {"charges": "0/-1", "above_valence_band_eV": 1.46, "below_conduction_band_eV": 5.08}]}, "ground_state": {"method": "r²SCAN", "program": "our DFT code", "energy_above_hull_meV_per_atom": 4, "magnetic_order": "none"}, "notes_on_the_results": {"notes": ["VASP then ran HSE06 on three of the defect's structures and on the perfect cell, with the atoms held. Those are the states that were stable in r²SCAN or might become so, and the hybrid hasn't tested any other charge. The valence-band top is the perfect cell's highest level, moved by r²SCAN's step from its k-point to the true top, and the gap of 6.5 eV is HSE06's by our DFT code.", "As the Fermi level rises through the gap, the defect's charge goes from +1 to 0, then −1. (+1/0) lies 0.15 eV above the valence-band top and 6.39 eV below the conduction-band bottom. (0/−1) lies 1.46 eV above the valence-band top and 5.08 eV below the conduction-band bottom.", "Counting from the valence-band top, the study from r²SCAN's energies, in the same gap, has (0/−1) at 2.53 eV. That study's energy at a charge of 0 isn't plain r²SCAN's, whose self-interaction tends to spread a carrier. The trapped hole's energy is taken from its orbital, as calculated in the same structure without that carrier.", "At a charge of −1, it has 2 B at 1.73 Å and 2 Mg at 2.05 to 2.58 Å. At a charge of 0, with one unpaired electron and 69% of the atoms' spin on one O, it has 1 B at 1.63 Å and 1 Mg at 1.99 Å, and one O atom has moved 0.9 Å away from it. At a charge of +1, it has 2 O at 1.78 Å.", "With self-interaction taken out, the study in r²SCAN traps a hole 2.53 eV from the valence-band top, at a charge of 0. Methods can differ by half an eV or more on such a carrier, even on one structure.", "No starting structure put a second hole into the first one's distortion, so a state with two may lie lower than any here, which would deepen its level or add one.", "In the study in r²SCAN, the last hole at a charge of +1 is bound hardly more deeply, if at all, than one that traps itself in the perfect crystal, which gains 1.24 eV with its self-interaction avoided. So it may belong or pass to the host, and that charge may not be stable. HSE06 often makes so wide a gap too narrow, by a few tenths of an eV or, in the widest, by over 2 eV, so levels may lie further from one edge or both than is given, and one just inside the true gap may be missed."]}, "run_times": {"this_property": ["Our DFT code, r²SCAN single point (28 atoms, 32 k-points): 9 s on 4 vCPUs (AMD EPYC).", "Our DFT code, HSE06 single point with band energies (28 atoms, 24 k-points, bands at 2 k-points): 66 s on 16 vCPUs (AMD EPYC).", "Our DFT code, r²SCAN single point with band energies (28 atoms, 108 k-points, bands at 4 k-points): 21 s on 4 vCPUs (AMD EPYC).", "Our DFT code, r²SCAN DFPT Γ-point phonons, permittivity and Born charges with their ground state (28 atoms, 32 k-points, further k-points of its own for the field's response): 67 s on 16 vCPUs (AMD EPYC).", "pydefect, finite-size charge corrections, 20 runs: 2 to 4 s each on 4 vCPUs (AMD EPYC), summing to 53 s.", "Its runs, timed or not, include those on the perfect crystal, and the semilocal search for the defect's structures."]}}